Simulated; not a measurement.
{"material": "HfGe on ZnO(0001)", "family": "contacts to zinc oxide and gallium oxide", "design": {"semiconductor": "ZnO", "face": "(0001)", "contact": "HfGe"}, "name": "HfGe on ZnO(0001)", "semiconductor": "ZnO", "semiconductor_face": "(0001)", "contact": "HfGe", "contact_structure": "FeB type", "contact_space_group": "Pnma", "spin": "none, so any magnetic order is left out", "terminating_element": null, "segregated_element": null, "method": "Periodic cells of alternating semiconductor and contact, each with two interfaces and its own orientation of the contact, which takes the strain. The learned potential PET-MAD chose each cell's endings and arrangement. Our DFT code then relaxed all but the semiconductor's middle in r²SCAN (PAW, 480 eV). A barrier joins r²SCAN's Fermi level to the bulk's HSE06 band edges through the electrostatic potential in that middle, with spin–orbit coupling in the valence edge. It is the named face's, and the interface energy is the mean of that face's and the opposite one's. The interface energy is against the bulk semiconductor and the strained contact, whose strain energy is the learned potential's, at the chemical potentials given, which are in the middle of any range that is left free, and against the pure element for any added atoms. That with no reservoir has each cell at the potentials that favour it least, of those that the two crystals allow. A relaxation has settled once its forces are under 0.12 eV/Å and the next step promises under 0.03 eV, or once they are under 0.35 eV/Å and two steps have gained under 0.03 eV.", "check_against_measurements": {"summary": "This method failed its comparison with measurements on such contacts. Against published electron barriers of 28 contacts on ZnO and β-Ga₂O₃, it was 0.57 eV off (root mean square), and 0.28 eV too low on average. The difference between two contacts was 0.75 eV off, which is worse than the 0.25 eV of predicting none, as it makes barriers vary with the metal far more than measured ones do. Compounds and interface energies are unchecked. That comparison came before the search was made to favour stoichiometric faces, and a rerun of most of its cases was still worse than predicting none. The calculated gaps of ZnO and β-Ga₂O₃ are only 2.50 and 4.19 eV, against a measured 3.35 (as quoted in Allen's thesis, University of Canterbury, 2008) and 4.88 (as quoted by Mock et al., Physical Review B 96, 245205, 2017), so hole barriers are probably too low. So these values are this method's, and aren't known to be a real contact's.", "properties": {}}, "notes": ["on this polar face the barrier is rough, as the potential's slope in the semiconductor's middle is followed in a straight line to the face", "every interface is clean and at 0 K; the search lets the outer 3 to 4 Å of each crystal mix, which for a reactive metal can take up most or all of the contact, as that may be only 11 Å thick", "the search is short and can miss the lowest arrangement, and the barriers have no image lowering or band bending", "the k-mesh is shifted to leave out the zone's centre, so states at a band's very edge aren't sampled; a negative barrier means that the Fermi level lies in the band, and its size is rough", "VASP supplied the band edges' small steps from the k-mesh to the true extrema, and the spin–orbit shift", "in choosing the cells, any more or less O than a stoichiometric face has was priced at whichever end of the semiconductor's range of chemical potentials favours it least", "the search could add or remove outer atoms, so the element that meets the contact needn't be the one that usually ends this face"], "caution": "Some of these results are doubtful; see the notes after them.", "electron_barrier_eV": -0.95, "hole_barrier_eV": 3.45, "hse06_band_gap_eV": 2.5, "interface_energy_J_per_m2": -3.26, "interface_energy_with_no_reservoir_J_per_m2": -0.64, "values_are": "means over the cells", "cells_without_a_result": 0, "barrier_standard_error_eV": 0.27, "barrier_standard_error_is": "from the 0.27 eV by which such a contact's cells usually scatter", "chemical_potentials_against_the_elements_eV": {"Zn": -1.64, "O": -1.64, "Hf": -0.69, "Ge": -0.69}, "cells": [{"contact_face": "(010)", "contact_strains_percent": [5.2, -7.0], "area_angstrom2": 36.3, "formula": "Ge14Hf17O38Zn32", "electron_barrier_eV": -0.95, "hole_barrier_eV": 3.45, "interface_energy_J_per_m2": -3.26, "rough_electron_barrier_at_the_opposite_face_eV": 0.49, "depth_of_the_deepest_atom_whose_bonding_differs_from_the_bulks_angstrom": 5.1, "k_mesh": [6, 4, 1], "largest_force_eV_per_angstrom": 0.07, "relaxation_settled": true, "thickest_mixed_layer_angstrom": 1.6, "contact_atoms": 31, "contact_atoms_over_3.6_angstrom_from_the_semiconductors": 16, "structure_from_the_learned_potential": {"lattice_angstrom": [[0.0, 5.61, 0.0], [-6.478, 0.0, 0.0], [1.493, -2.719, 39.925]], "species": ["Ge", "Ge", "Hf", "Hf", "O", "O", "Hf", "O", "O", "Hf", "O", "Zn", "O", "Zn", "Zn", "Zn", "O", "O", "O", "O", "Zn", "Zn", "Zn", "Zn", "O", "O", "O", "O", "Zn", "Zn", "Zn", "Zn", "O", "O", "O", "O", "Zn", "Zn", "Zn", "Zn", "O", "O", "O", "O", "Zn", "Zn", "Zn", "Zn", "O", "O", "O", "O", "Zn", "Zn", "Zn", "Zn", "O", "O", "O", "O", "Zn", "Zn", "Zn", "Zn", "Zn", "Zn", "O", "O", "O", "Zn", "O", "Zn", "Hf", "O", "O", "O", "O", "Hf", "Hf", "Ge", "Ge", "Ge", "Ge", "Hf", "Hf", "Ge", "Ge", "Hf", "Hf", "Hf", "Hf", "Ge", "Ge", "Ge", "Ge", "Hf", "Hf", "Hf", "Hf", "Ge", "Ge"], "cartesian_positions_angstrom": [[-0.526, 4.96, -15.804], [-3.532, 3.747, -15.813], [-5.893, 2.054, -15.552], [-2.784, 1.073, -15.327], [-4.61, 0.909, -14.359], [-6.187, 2.933, -13.738], [-5.105, 4.72, -13.596], [-2.156, 1.654, -13.478], [-3.269, 4.427, -12.777], [-1.447, 3.453, -12.696], [-0.222, 5.108, -12.508], [-2.454, 0.547, -11.877], [-1.238, 3.03, -10.812], [-6.074, 2.174, -10.095], [-3.796, 1.435, -9.971], [-1.853, 4.849, -9.934], [-0.003, 1.893, -8.179], [-3.256, 1.834, -8.144], [-4.833, 4.689, -8.168], [-1.612, 4.672, -8.093], [-1.631, 2.758, -7.53], [-6.4, 0.007, -7.55], [-4.855, 2.878, -7.508], [-3.29, 5.575, -7.433], [-3.233, 0.001, -5.488], [-4.86, 2.805, -5.536], [0.001, 0.006, -5.562], [-1.623, 2.803, -5.558], [-4.872, 4.675, -4.903], [-0.004, 1.865, -4.913], [-1.6, 4.669, -4.912], [-3.24, 1.881, -4.901], [-4.858, 4.675, -2.929], [0.0, 1.87, -2.929], [-1.619, 4.675, -2.929], [-3.239, 1.87, -2.929], [-3.239, 0.0, -2.296], [-4.858, 2.805, -2.296], [0.0, 0.0, -2.296], [-1.619, 2.805, -2.296], [-3.239, 0.0, -0.316], [-4.858, 2.805, -0.316], [0.0, 0.0, -0.316], [-1.619, 2.805, -0.316], [-4.858, 4.675, 0.316], [0.0, 1.87, 0.316], [-1.619, 4.675, 0.316], [-3.239, 1.87, 0.316], [-4.858, 4.675, 2.296], [0.0, 1.87, 2.296], [-1.619, 4.675, 2.296], [-3.239, 1.87, 2.296], [-3.239, 0.0, 2.929], [-4.858, 2.805, 2.929], [0.0, 0.0, 2.929], [-1.619, 2.805, 2.929], [-3.27, -0.008, 4.938], [-4.868, 2.836, 4.935], [0.012, -0.019, 4.917], [-1.602, 2.799, 4.93], [-4.888, 4.691, 5.667], [0.008, 1.837, 5.503], [-1.618, 4.68, 5.49], [-3.238, 1.88, 5.472], [-4.881, 3.107, 7.715], [-3.5, -0.119, 7.743], [-6.396, 1.82, 7.531], [-1.663, 4.718, 7.501], [-3.267, 1.886, 7.498], [-1.56, 2.803, 7.948], [-4.531, 3.365, 9.651], [-6.422, -0.092, 8.118], [-3.376, 2.012, 10.434], [-1.611, 2.76, 9.949], [-3.762, 0.217, 9.703], [-0.039, 5.01, 10.267], [-3.173, 3.583, 11.972], [-1.137, 3.919, 11.546], [-4.7, -0.828, 11.12], [-5.666, 1.927, 12.197], [-1.869, 0.82, 12.384], [-2.754, 5.176, 14.312], [0.562, 3.909, 13.869], [-3.499, 2.396, 13.954], [-0.214, 0.902, 14.424], [-2.186, 1.154, 16.201], [-5.245, 2.242, 16.194], [-1.225, 3.755, 16.103], [-4.559, -0.528, 16.261], [-0.26, 0.898, 18.137], [-3.509, 2.261, 18.238], [-2.663, 4.89, 18.181], [0.508, 3.812, 18.211], [-2.084, 0.999, 20.142], [-5.359, 2.087, 20.16], [-1.281, 3.689, 20.22], [-4.508, -0.59, 20.19], [-0.274, 0.843, 22.12], [-3.544, 2.163, 22.112], [-2.703, 4.836, 22.273], [0.522, 3.84, 22.268]]}, "structure_relaxed_in_r2scan": {"lattice_angstrom": [[0.0, 5.61, 0.0], [-6.478, 0.0, 0.0], [1.383, -2.828, 39.787]], "species": ["Ge", "Ge", "Hf", "Hf", "O", "O", "Hf", "O", "O", "Hf", "O", "Zn", "O", "Zn", "Zn", "Zn", "O", "O", "O", "O", "Zn", "Zn", "Zn", "Zn", "O", "O", "O", "O", "Zn", "Zn", "Zn", "Zn", "O", "O", "O", "O", "Zn", "Zn", "Zn", "Zn", "O", "O", "O", "O", "Zn", "Zn", "Zn", "Zn", "O", "O", "O", "O", "Zn", "Zn", "Zn", "Zn", "O", "O", "O", "O", "Zn", "Zn", "Zn", "Zn", "Zn", "Zn", "O", "O", "O", "Zn", "O", "Zn", "Hf", "O", "O", "O", "O", "Hf", "Hf", "Ge", "Ge", "Ge", "Ge", "Hf", "Hf", "Ge", "Ge", "Hf", "Hf", "Hf", "Hf", "Ge", "Ge", "Ge", "Ge", "Hf", "Hf", "Hf", "Hf", "Ge", "Ge"], "cartesian_positions_angstrom": [[-0.533, 5.042, -15.78], [-3.545, 3.71, -15.804], [-5.861, 2.107, -15.571], [-2.791, 1.137, -15.283], [-4.61, 0.935, -14.351], [-6.192, 2.999, -13.771], [-5.099, 4.764, -13.59], [-2.139, 1.702, -13.444], [-3.207, 4.522, -12.843], [-1.429, 3.496, -12.705], [-0.22, 5.16, -12.487], [-2.297, 0.565, -11.88], [-1.251, 3.071, -10.804], [-6.09, 2.163, -10.106], [-3.776, 1.425, -9.981], [-1.863, 4.854, -9.932], [-0.017, 1.874, -8.177], [-3.266, 1.818, -8.129], [-4.833, 4.668, -8.131], [-1.619, 4.656, -8.08], [-1.64, 2.744, -7.54], [-6.405, -0.006, -7.559], [-4.867, 2.847, -7.52], [-3.285, 5.564, -7.43], [-3.235, -0.009, -5.474], [-4.867, 2.793, -5.53], [-0.003, -0.002, -5.553], [-1.627, 2.793, -5.552], [-4.875, 4.665, -4.912], [-0.009, 1.858, -4.918], [-1.602, 4.66, -4.916], [-3.245, 1.874, -4.907], [-4.858, 4.675, -2.929], [0.0, 1.87, -2.929], [-1.619, 4.675, -2.929], [-3.239, 1.87, -2.929], [-3.239, 0.0, -2.296], [-4.858, 2.805, -2.296], [0.0, 0.0, -2.296], [-1.619, 2.805, -2.296], [-3.239, 0.0, -0.316], [-4.858, 2.805, -0.316], [0.0, 0.0, -0.316], [-1.619, 2.805, -0.316], [-4.858, 4.675, 0.316], [0.0, 1.87, 0.316], [-1.619, 4.675, 0.316], [-3.239, 1.87, 0.316], [-4.858, 4.675, 2.296], [0.0, 1.87, 2.296], [-1.619, 4.675, 2.296], [-3.239, 1.87, 2.296], [-3.239, 0.0, 2.929], [-4.858, 2.805, 2.929], [0.0, 0.0, 2.929], [-1.619, 2.805, 2.929], [-3.206, 0.016, 4.906], [-4.836, 2.82, 4.901], [0.073, -0.015, 4.908], [-1.565, 2.828, 4.944], [-4.818, 4.685, 5.677], [0.047, 1.836, 5.524], [-1.562, 4.723, 5.531], [-3.206, 1.896, 5.497], [-4.856, 3.204, 7.69], [-3.56, -0.103, 7.737], [-6.392, 1.886, 7.541], [-1.649, 4.827, 7.543], [-3.246, 1.923, 7.518], [-1.548, 2.914, 7.943], [-4.596, 3.46, 9.6], [-6.697, 0.204, 8.511], [-3.495, 2.03, 10.29], [-1.65, 2.689, 9.897], [-4.116, 0.304, 9.596], [-0.152, 5.031, 10.303], [-3.255, 3.466, 11.912], [-1.208, 3.829, 11.53], [-4.749, -0.81, 11.177], [-5.78, 1.979, 12.085], [-2.155, 0.659, 12.275], [-2.896, 5.079, 14.256], [0.537, 3.882, 13.784], [-3.615, 2.286, 13.886], [-0.361, 0.804, 14.208], [-2.25, 1.117, 16.08], [-5.381, 2.121, 16.041], [-1.296, 3.728, 15.992], [-4.659, -0.59, 16.19], [-0.36, 0.852, 18.04], [-3.613, 2.201, 18.076], [-2.742, 4.858, 18.087], [0.444, 3.76, 18.117], [-2.215, 0.988, 20.031], [-5.469, 2.048, 20.044], [-1.372, 3.656, 20.11], [-4.604, -0.637, 20.101], [-0.39, 0.812, 22.016], [-3.663, 2.1, 22.034], [-2.772, 4.762, 22.136], [0.408, 3.811, 22.166]]}}], "notes_on_the_results": {"notes": ["in cell 1 one or more of the contact's atoms have at least four O neighbours, as in their oxide, which the mixed layer's thickness can miss; the barrier is that of this reacted interface", "in cell 1 the two interfaces together hold much more O than the semiconductor's formula gives, as the search could add and remove atoms; a real contact with less O to draw on could have another barrier", "at electron barriers under 0.37 eV the Fermi level is inside r²SCAN's own conduction band, whose electrons may hold the barrier up", "in its cell the two crystals have mixed, so the interface isn't abrupt: the barrier there is that of the mixed layer found, and not of the contact's own crystal and face, and the interface energy includes the heat of that reaction, as far as this thin cell and short search let it go", "the search could add or remove atoms at the chemical potentials given, as if from a reservoir, and the interface energy includes what that gained; had the two crystals been their only source, with pure elements left over, the same cells would give −0.64 J/m², or less if those elements reacted in turn"]}, "run_times": ["structure search with the learned potential PET-MAD, 2 runs (101 to 204 atoms): 622 to 647 s each on 16 vCPUs (AMD EPYC, Intel Xeon).", "r²SCAN relaxation in our DFT code (101 atoms): 131 s on 16 vCPUs (AMD EPYC).", "r²SCAN single point in our DFT code (101 atoms): 878 s on 16 vCPUs (Intel Xeon)."]}